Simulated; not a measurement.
{"formula": "Zn2Ti3O8", "space_group": "P4_332", "property": "point defect", "of": {"defect": "Dy on Zn's site"}, "method": {"name": "HSE06 supercell at one k-point, with the atoms held where r²SCAN left them after a search in PBEsol, and corrected for its size, with the 4f electrons of Dy held in the core, as many as Dy³⁺ has", "program": "VASP 6.6.1, with our DFT code for the band gap and the permittivities, and pydefect 0.10.1 for the correction", "known_error": "This sort of defect wasn't checked systematically, but donors' levels deeper than 0.1 eV were 0.3 eV from measured ones on average, and anion vacancies' 0.5 eV; any level at which the 4f shell of Dy gains or loses an electron is missing, and so is any charge that needs one."}, "notes": ["Charges from +1 to −1 were calculated, in a supercell of 104 atoms whose images lie 11.8 Å apart. There, at one mean-value k-point, away from Γ, VASP relaxed ten defect structures with PBEsol, and then, with r²SCAN, the best at each charge that the defect held. A relaxation stops, often at its first step in the second functional, once it is predicted to gain under 4 meV more in the first or 8 meV in the second, and that gain is counted. One that runs out of steps may have up to 50 meV left. The size correction (after Kumagai and Oba) uses a static permittivity of 23.", "Only the nearest neighbours are listed, so longer bonds may be left out.", "In such a compound of Ti, HSE06's gap may be too wide as well as too narrow, and the levels' depths err with it.", "The remaining notes are on the crystal's structure and ground state.", "In a wide-gap oxide of Ti, V, Nb, Ta, Mo or W, the gap in r²SCAN is typically 0 to 15% below the measured edge of absorption, by our tests."], "caution": "Some of these results are doubtful; see the notes after them.", "values": {"host_band_gap_eV": 4.42, "stable_charges": [1, 0], "further_charges_may_be_stable": true, "transition_levels": [{"charges": "+1/0", "above_valence_band_eV": 4.16, "below_conduction_band_eV": 0.26}]}, "structure": {"cell": {"a": 8.375}, "sites": [["Zn", "8c", 0.2565, 0.2565, 0.2565], ["Ti", "12d", 0.125, 0.3628, 0.8872], ["O", "8c", 0.3916, 0.3916, 0.3916], ["O", "24e", 0.1071, 0.1397, 0.3911]], "relaxed_in": "r²SCAN", "starting_structure": "a calculated one from the Open Quantum Materials Database"}, "ground_state": {"method": "r²SCAN", "program": "our DFT code", "energy_above_hull_meV_per_atom": 0, "magnetic_order": "none"}, "notes_on_the_results": {"notes": ["VASP then ran HSE06 on two of the defect's structures and on the perfect cell, with the atoms held. Those are the states that were stable in r²SCAN or might become so, and the hybrid hasn't tested any other charge. The valence-band top is the perfect cell's highest level, moved by r²SCAN's step from its k-point to the true top, and the gap of 4.4 eV is HSE06's by our DFT code.", "As the Fermi level rises through the gap, the defect's charge goes from +1 to 0. (+1/0) lies 4.16 eV above the valence-band top and 0.26 eV below the conduction-band bottom. No negative state was found to be stable in the gap (but no starting structure put a second electron into the first one's distortion).", "Counting from the valence-band top, the study from r²SCAN's energies, in the same gap, has (+1/0) at 4.20 eV. That study's energy at a charge of 0 isn't plain r²SCAN's, whose self-interaction tends to spread a carrier. The trapped electron's energy is taken from its orbital, as calculated in the same structure without that carrier.", "At a charge of +1, it has 4 O at 2.10 Å, where Zn had 4 O at 1.95 Å. At a charge of 0, with one unpaired electron and 86% of the atoms' spin on one Ti, it has 4 O at 2.09 Å, where Zn had 4 O at 1.95 Å.", "The 4f electrons of Dy are held in the core, so any band edge, level or trapping that they would bring is left out. At a charge of −1 the extra electrons spread widely from each of the search's usual starting structures that settled in PBEsol, whose conduction band lies too low. So four distorted starting structures were relaxed again at a k-point where that band lies 0.22 eV higher. None gave a settled structure with those electrons localised in the gap. A DX centre isn't ruled out.", "The remaining notes are on the crystal's structure and ground state.", "Learned potentials relaxed some other structures of this formula and put them higher, and DFT didn't calculate them, so one may still be lower."]}, "run_times": {"this_property": ["Our DFT code, r²SCAN single point (52 atoms, 3×3×3 k-mesh): 46 s on 4 vCPUs (Intel Xeon Platinum 8259CL).", "Our DFT code, HSE06 single point with band energies (52 atoms, 3×3×3 k-mesh, bands at 1 k-point): 3.3 min on 32 vCPUs (AMD EPYC).", "Our DFT code, r²SCAN single point with band energies (52 atoms, 32 k-points, bands at 4 k-points): 13 s on 16 vCPUs (AMD EPYC).", "Our DFT code, r²SCAN DFPT Γ-point phonons, permittivity and Born charges with their ground state (52 atoms, 3×3×3 k-mesh, further k-points of its own for the field's response): 6.8 min on 4 vCPUs (AMD EPYC 9R45).", "pydefect, finite-size charge corrections, 16 runs: 2 to 3 s each on 4 vCPUs, summing to 44 s.", "Its runs, timed or not, include those on the perfect crystal, and the semilocal search for the defect's structures."]}}